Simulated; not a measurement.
{"formula": "Te", "space_group": "R-3", "property": "band gap", "method": {"name": "HSE06, without phonons or spin–orbit coupling, but for the values that name the coupling", "program": "dft"}, "notes": ["HSE06's band edges were sought on its k-mesh, at points where the ground state's bands lie at or near their edges, and where its own levels pointed to a narrower gap. So a place that symmetry doesn't fix is usually taken from those bands, and is only rough.", "The change that spin–orbit coupling makes to the gap is from HSE06 made self-consistent with it.", "Coordinates of k are in the reciprocal axes of the conventional cell."], "structure": {"cell": {"a": 12.228, "c": 4.813}, "sites": [["Te", "18f", 0.0377, 0.2191, 0.1476]], "relaxed_in": "r²SCAN+rVV10", "starting_structure": "a calculated one from the Alexandria database"}, "values": {"band_gap_eV": 0.89, "gap_type": "indirect", "valence_top_at": "near k = (0.2, −0.17, 0.18)", "conduction_bottom_at": "near k = (0, 0, 0.38)", "least_direct_gap_eV": 1.02, "least_direct_gap_at": "near k = (0.04, 0.01, 0.34)", "band_gap_with_spin_orbit_eV": 0.8, "least_direct_gap_with_spin_orbit_eV": 0.9}, "measured": ["Measured on Te (phase not stated): band gap 0.32 eV (linear extrapolation to 0 K, conductivity and Hall effect).", "Measured on Te (P3121): band gap 0.33 eV.", "Measured on Te (helical chains): band gap 0.33 eV.", "Measured on Te (hexagonal, P3121): band gap 0.32 eV (electrical conductivity).", "Measured on Te (P3121): band gap 0.34 eV (300 K).", "Measured on Te (P3121): band gap 0.34 eV (direct)."], "ground_state": {"method": "r²SCAN+rVV10", "program": "dft", "energy_above_hull_meV_per_atom": 27, "band_gap_eV": 0.59, "band_gap_with_spin_orbit_eV": 0.54, "magnetic_order": "none"}, "notes_on_the_results": {"notes": ["At their nearest, the two edges' k-points lie 0.29 Å⁻¹ apart.", "The remaining notes are on the crystal's structure and ground state.", "The crystal lies 27 meV per atom above another structure of this formula, a measured one (COD 9008580) in space group P3_221, whose strongest bonds, judged by their lengths, form chains."]}, "run_times": {"this_property": ["HSE06 single point with band energies, 2 runs (6 atoms): 24 s (20 k-points, bands at 5 k-points) and 26 s (112 k-points, bands at 14 k-points) on 16 vCPUs.", "HSE06+SOC single point with band energies (6 atoms, 20 k-points, bands at 5 k-points): 92 s on 16 vCPUs (Intel Xeon).", "Together these used 38 vCPU-minutes."]}}